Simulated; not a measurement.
{"formula": "Mn(C3H6O)2(SCN)2", "space_group": "P-1", "property": "magnetic ground state among collinear orders", "method": {"name": "r²SCAN+rVV10", "program": "dft", "known_error": "On insulators without a U in our tests, it told rightly whether a magnet has a net moment or is an antiferromagnet in 124 of 135, missed measured ordered moments by 0.4 μB on average, and gave an order to 9 of 22 that really have none. Its competing phases and elements may have used any of our builds. Put on one zero, their energies agreed within 0.13 meV per atom in nine of ten, but about one magnetic run in fifty ended in another state."}, "notes": ["The moments are spins alone, and a site's is that within a sphere whose radius is about 0.4 of its atom's shortest bond.", "Without a U, the gap in r²SCAN+rVV10 of a compound with moments on an open d shell can be several times too narrow."], "caution": "Some of these results are doubtful; see the notes after them.", "structure": {"cell": {"a": 5.701, "b": 7.503, "c": 7.723, "alpha": 107.84, "beta": 99.12, "gamma": 97.59}, "sites": [["N", "2i", 0.2403, 0.9005, 0.8344], ["H", "2i", 0.0312, 0.5597, 0.7482], ["H", "2i", 0.1521, 0.6224, 0.4452], ["H", "2i", 0.1506, 0.3553, 0.6426], ["H", "2i", 0.3997, 0.5383, 0.1669], ["H", "2i", 0.4045, 0.7196, 0.0586], ["H", "2i", 0.4777, 0.7798, 0.3048], ["Mn", "1a", 0, 0, 0], ["C", "2i", -0.012, 0.4047, 0.6787], ["C", "2i", 0.1051, 0.6831, 0.1906], ["C", "2i", 0.3616, 0.6794, 0.1754], ["C", "2i", 0.4131, 0.8619, 0.778], ["O", "2i", 0.0291, 0.2474, 0.901], ["S", "2i", 0.3487, 0.1939, 0.3001]], "relaxed_in": "r²SCAN+rVV10", "starting_structure": "a measured one from the Crystallography Open Database"}, "values": {"magnetic_order": "antiferromagnetic", "kind_of_order_is_decided_in_this_method": true, "net_moment_μB_per_formula_unit": 0.0, "site_moments_μB": {"Mn": [4.05, -4.05]}, "list_of_orders": [{"order": "the ground state's order (spins opposed in all of the Mn–Mn pairs at 5.71 Å, none at 7.49 Å and none at 7.73 Å)", "energy_meV_per_magnetic_atom": -25}, {"order": "spins opposed in all of the Mn–Mn pairs at 5.71 Å, all at 7.49 Å and none at 7.73 Å", "energy_meV_per_magnetic_atom": -25}, {"order": "spins opposed in all of the Mn–Mn pairs at 5.71 Å, none at 7.49 Å and all at 7.73 Å", "energy_meV_per_magnetic_atom": -25}, {"order": "spins opposed in all of the Mn–Mn pairs at 5.71 Å, all at 7.49 Å and all at 7.73 Å", "energy_meV_per_magnetic_atom": -25}, {"order": "parallel spins", "energy_meV_per_magnetic_atom": 0}]}, "ground_state": {"method": "r²SCAN+rVV10", "program": "dft", "energy_above_hull_meV_per_atom": 195}, "notes_on_the_results": {"notes": ["By their coarse meshes of k-points, the list's energies can be several meV off.", "Its volume ends 8% smaller than in the measured structure from which it began. The calculation leaves out thermal and zero-point expansion.", "Spins are opposed in all of the Mn–Mn pairs at 5.70 Å and in none at 7.50 Å. The spins form alternating (100) layers, 5.5 Å apart.", "This is the lowest state found from eight collinear starts. The list's distances and energies, per Mn, are from rougher runs with fewer k-points, on the structure relaxed from parallel spins. With the two compared states relaxed and with the full k-points, this state lies 26 meV per Mn below parallel spins. The list leaves out further states, from −0.2 up.", "Other spin states of Mn were relaxed from the one that is given, of a net 5 μB per Mn, with any net moment held. They kept its symmetry, so another distortion could lower them. The state of 3 μB lies 1090 meV per Mn higher. Holding a net 1 μB per Mn in place of 5 costs 1.9 eV with no atom moved, so that wasn't relaxed."]}}